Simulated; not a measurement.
{"formula": "KTl(CN)4", "space_group": "I4_1/a", "property": "spin–orbit splittings at the band edges", "method": {"name": "r²SCAN with spin–orbit coupling", "program": "dft", "known_error": "In our tests on 11 semiconductors with no atom heavier than tellurium, r²SCAN's split-off energies were typically 5% under the measured ones (in Carrier and Wei, arXiv:cond-mat/0403409), while its gaps are usually too narrow, and its spin splittings have had only one test against measurement (Sakano et al., arXiv:1205.3005)."}, "notes": ["The bands, and so the gap, were made self-consistent with spin–orbit coupling, with no atom moved.", "The crystal has an inversion, which with time reversal keeps every level twofold, so no band's spins are split.", "Coordinates of k are in the reciprocal axes of the conventional cell.", "The remaining notes are on the crystal's structure and ground state.", "The gap in r²SCAN is typically 20 to 30% too narrow, by our tests."], "values": {"r²SCAN_gap_without_the_coupling_eV": 5.96, "r²SCAN_gap_with_the_coupling_eV": 5.97, "valence_top_at": "near k = (0.42, 0.54, 0.04)", "conduction_bottom_at": "Γ", "valence_spin_splitting_meV": 0, "valence_spin_splitting_coefficient_α_eV_Å": 0, "conduction_spin_splitting_meV": 0, "conduction_spin_splitting_coefficient_α_eV_Å": 0}, "structure": {"origin_choice": 2, "cell": {"a": 7.484, "c": 14.771}, "sites": [["K", "4a", 0, 0.25, 0.125], ["Tl", "4b", 0, 0.25, 0.625], ["C", "16f", 0.1537, 0.0653, 0.7105], ["N", "16f", 0.2179, 0.0149, 0.0053]], "relaxed_in": "r²SCAN", "starting_structure": "a measured one from the Crystallography Open Database"}, "ground_state": {"method": "r²SCAN", "program": "dft", "energy_above_hull_meV_per_atom": 493, "magnetic_order": "none"}, "notes_on_the_results": {"notes": ["Without the coupling, neither edge is a threefold level that lies clear of the other bands, so no split-off energy is given."]}, "run_times": {"this_property": ["r²SCAN+SOC single point with band energies (20 atoms, 3×3×3 k-mesh, with a search for the band edges over many further k-points): 13 s on 16 vCPUs (Intel Xeon)."]}}